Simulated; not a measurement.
{"formula": "BaPtInSn2", "space_group": "Imm2", "property": "electric field gradients and quadrupole couplings", "method": {"name": "r²SCAN", "program": "dft", "known_error": "These runs use's own PAW data, which differ from the ground state's."}, "notes": ["The gradients are for atoms at rest. Vzz is the tensor's principal value of largest size. A coupling is the size of eQVzz/h, for the isotope's tabulated quadrupole moment Q (Stone, IAEA, INDC(NDS)-0833, 2021). A site's number counts its element's sites in the structure's order.", "Spin–orbit coupling is left out, which can move the gradients at and beside Pt, In and Sn. In our tests it moved some heavy elements' by next to nothing, and Bi's in Bi₂Se₃ by over half.", "We haven't compared a gradient at Pt with measurement, so the known error doesn't cover it."], "caution": "Some of these results are doubtful; see the notes after them.", "structure": {"cell": {"a": 4.819, "b": 4.938, "c": 11.388}, "sites": [["Ba", "2a", 0, 0, 0], ["Pt", "2a", 0, 0, 0.352], ["In", "2b", 0, 0.5, 0.2525], ["Sn", "2a", 0, 0, 0.5836], ["Sn", "2b", 0, 0.5, 0.7499]], "relaxed_in": "r²SCAN", "starting_structure": "a guess, made by putting other elements into another crystal's structure, and relaxing or resizing it with learned potentials"}, "values": {"sites": {"Ba": {"Vzz_1e21_V_per_m2": 3.93, "asymmetry": 0.2, "isotope": "137Ba", "quadrupole_coupling_size_MHz": 22.4, "highest_NQR_line_MHz": 11.3}, "Pt": {"Vzz_1e21_V_per_m2": 2.24, "asymmetry": 0.9, "Vzz_axis": "along b"}, "In": {"Vzz_1e21_V_per_m2": 15.7, "asymmetry": 0.26, "isotope": "115In", "quadrupole_coupling_size_MHz": 294, "highest_NQR_line_MHz": 48.7}, "Sn1": {"Vzz_1e21_V_per_m2": 9.73, "asymmetry": 0.83}, "Sn2": {"Vzz_1e21_V_per_m2": 23.6, "asymmetry": 0.11}}}, "ground_state": {"method": "r²SCAN", "program": "dft", "energy_above_hull_meV_per_atom": 1, "magnetic_order": "none"}, "notes_on_the_results": {"notes": ["At Pt, a coarser mesh of k-points changes the gradient by 20%.", "By Löwdin's projections in the DFT code, Pt's d orbitals hold 9.08 electrons, and dxy + dx²−y² − (dxz + dyz)/2 − dz² is +0.01, with z along the axis of Vzz. These counts move charge from anions to cations, so they compare only between sites with like neighbours, and to about 0.03 electron. A positive imbalance makes Vzz more positive, but uneven p orbitals, which aren't counted, often outweigh it.", "The gradient at Pt is what is left of large parts that cancel.", "At Ba, In, Sn1 and Sn2, a coarser mesh of k-points may change the gradient by up to a quarter, or by 0.04 × 10²¹ V/m² where it is small.", "Where the asymmetry is near 1, Vzz's sign and axis say little."]}, "run_times": {"this_property": ["r²SCAN single point with electric field gradients (5 atoms, 3,200 k-points): 49 s on 4 vCPUs (Intel Xeon).", "r²SCAN single point with electric field gradients on a coarser k-mesh as a check (5 atoms, 1,600 k-points): 1.8 min on 4 vCPUs (Intel Xeon).", "r²SCAN single point (5 atoms, 600 k-points): 25 s on 4 vCPUs (AMD EPYC).", "Together these used 12 vCPU-minutes."]}}